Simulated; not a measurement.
{"formula": "Gd6MoO12", "space_group": "R-3", "property": "dielectric response", "method": {"name": "r²SCAN finite displacements for the vibrations and the Born charges, by forces and Berry phases, and HSE06 perturbation theory for the electronic permittivity, at 0 K, in its magnetic order", "program": "dft", "known_error": "In our tests of this method on magnetic insulators in which HSE06 gave a value, most of them with a U, the electronic permittivity was typically 5% from the measured one (12 crystals, whose mean errors reached 10%), and the static one typically 7% (15, many measured at room temperature, whose mean errors reached 21%)."}, "notes": ["Perturbation theory here doesn't take r²SCAN with spin, so the electronic permittivity is HSE06's, on the same structure.", "The indices and the reflectance, at normal incidence, hold well below the gap and above the vibrations, and the polarisability is by Clausius and Mossotti's relation. A single permittivity is a mean over directions, and the single index and the reflectance follow from the mean electronic permittivity. The principal indices are listed lowest first, and the birefringence is their spread.", "Tensors have x along a and y in the plane of a and b, and a Born tensor is that of the atom at its site's listed position, with a row for each direction of the field. An element's sites are numbered in the structure's order.", "The listed frequencies are harmonic, at Γ and transverse, with each degenerate set given once. Stability away from Γ wasn't calculated.", "The remaining notes are on the crystal's structure and ground state.", "The gap in r²SCAN is typically 20 to 30% too narrow, by our tests.", "r²SCAN can choose the wrong magnetic order, or give one to a crystal that really has none."], "structure": {"cell": {"a": 9.884, "c": 9.473}, "sites": [["Gd", "18f", 0.0445, 0.2563, 0.6447], ["Mo", "3a", 0, 0, 0], ["O", "18f", 0.0342, 0.2243, 0.4014], ["O", "18f", 0.0392, 0.1812, 0.8895]], "relaxed_in": "r²SCAN", "starting_structure": "a guess, made by putting other elements into another crystal's structure, and relaxing or resizing it with learned potentials"}, "values": {"static_permittivity": 28.9, "electronic_permittivity": 4.32, "ionic_permittivity": 24.6, "refractive_index": 2.08, "principal_refractive_indices": [2.04, 2.097, 2.097], "birefringence": 0.057, "reflectance_below_the_gap": 0.123, "electronic_polarisability_Å3_per_formula_unit": 33.5, "static_permittivity_tensor": [[33.5, 0, 0], [0, 33.5, 0], [0, 0, 19.8]], "electronic_permittivity_tensor": [[4.4, 0, 0], [0, 4.4, 0], [0, 0, 4.16]], "born_charges_e": [{"site": "Gd", "mean": 4.06, "tensor": [[4.24, 0.29, -0.36], [0.24, 3.95, -0.2], [-0.45, 0.22, 4.0]]}, {"site": "Mo", "mean": 7.97, "tensor": [[8.55, -0.31, 0], [0.31, 8.55, 0], [0, 0, 6.81]]}, {"site": "O1", "mean": -2.69, "tensor": [[-2.94, -0.25, -0.13], [-0.21, -2.65, 0.13], [-0.07, -0.05, -2.47]]}, {"site": "O2", "mean": -2.7, "tensor": [[-1.98, 0.78, -0.35], [0.7, -3.47, 1.13], [-0.44, 1.29, -2.66]]}], "infrared_active_frequencies_cm-1": [95, 100, 140, 169, 171, 187, 238, 253, 301, 312, 347, 365, 372, 394, 459, 507, 551, 564], "permittivity_that_each_adds": [0.03, 6.81, 5.71, 0.05, 0.61, 0.0, 0.49, 1.84, 2.48, 4.21, 1.02, 0.08, 0.0, 0.66, 0.09, 0.28, 0.08, 0.15], "other_optical_frequencies_cm-1": [84, 109, 120, 127, 164, 189, 232, 238, 321, 337, 364, 400, 423, 439, 506, 532, 620, 747], "highest_polar_longitudinal_frequency_cm-1": 682}, "ground_state": {"method": "r²SCAN", "program": "dft", "energy_above_hull_meV_per_atom": 0, "magnetic_order": "antiferromagnetic"}, "notes_on_the_results": {"notes": ["Of the 24.6 that the ions add to the mean permittivity, 6.81 comes from the vibration at 100 cm⁻¹ (kinetic energy 85% Gd and 10% O), 5.71 from that at 140 cm⁻¹ (49% O, 35% Gd and 16% Mo) and 4.21 from that at 312 cm⁻¹ (67% O and 24% Mo). The polar vibrations' mean frequency, weighted by what each adds and taken over inverse squares, is 148 cm⁻¹.", "The lowest optical vibration's kinetic energy is 94% Gd, and the highest one's 100% O.", "The structure's symmetry forbids piezoelectricity.", "For comparison, the crystal was relaxed again and calculated wholly in PBEsol, with a U of 4.38 eV on Mo. Its volume there is 2.1% smaller. That gives a mean electronic permittivity of 5.31 and a static one of 28.6, with the lowest vibration at 83 cm⁻¹. That relaxation, and any run in PBEsol with phonons or Berry phases, count in this record's times, but not in its values."]}, "run_times": {"this_property": ["r²SCAN finite-difference Γ-point phonons with their ground state (19 atoms, 4×4×4 k-mesh, spin-polarised): 18 min on 16 vCPUs (AMD EPYC).", "r²SCAN single point with Berry-phase polarisation, 20 runs (19 atoms, 5×5×5 k-mesh, spin-polarised): 82 s to 4.8 min each on 16 vCPUs (AMD EPYC), summing to 62 min.", "r²SCAN single point with Berry-phase polarisation, with its SCF unconverged (19 atoms, 5×5×5 k-mesh, spin-polarised): 44 min on 16 vCPUs (AMD EPYC).", "HSE06 single point (19 atoms, 3×3×3 k-mesh, spin-polarised): 69 s on 16 vCPUs (AMD EPYC).", "HSE06 DFPT permittivity and Born charges with their ground state (19 atoms, 3×3×3 k-mesh, spin-polarised): 10 min on 32 vCPUs (AMD EPYC).", "PBEsol+U single point (19 atoms, 54 k-points, spin-polarised): 21 s on 4 vCPUs (AMD EPYC).", "PBEsol+U single point (19 atoms, 160 k-points, spin-polarised): 23 s on 16 vCPUs (AMD EPYC).", "PBEsol+U relaxation (19 atoms, 54 k-points, spin-polarised, 6 steps): 31 s on 16 vCPUs (AMD EPYC).", "PBEsol+U single point with band energies, 2 runs (19 atoms, 160 k-points, spin-polarised): 42 s (bands at 52 k-points) and 50 s (bands at 63 k-points) on 16 vCPUs (AMD EPYC).", "PBEsol+U DFPT Γ-point phonons, permittivity and Born charges with their ground state (19 atoms, 81 k-points, 200-point k-mesh for the field's response in a reduced basis, spin-polarised): 20 min on 32 vCPUs (AMD EPYC).", "Together these used 50 vCPU-hours."]}}